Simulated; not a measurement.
{"formula": "CrOF", "space_group": "P2_1/c", "property": "electric field gradients and quadrupole couplings", "method": {"name": "r²SCAN+U (U = 1 eV on Cr)", "program": "dft", "known_error": "In our tests on 74 crystals, none a known magnet or with a U, 83 quadrupole couplings lay typically 10% from the measured ones, but small ones can be far off, and in four salts with nearly degenerate d orbitals Fe's Mössbauer splittings were mostly 1.6 to 3 times too large."}, "notes": ["The gradients are for atoms at rest. Vzz is the tensor's principal value of largest size. A coupling is the size of eQVzz/h, for the isotope's tabulated quadrupole moment Q (Stone, IAEA, INDC(NDS)-0833, 2021).", "The gradients are those of the magnetic state, whose order, uneven filling of the orbitals or slight distortion can give a site a gradient or an asymmetry that the structure's symmetry forbids. Where it makes a site's atoms differ, the largest is given. An NQR line leaves out the hyperfine field of that order, which would split it.", "The remaining notes are on the crystal's structure and ground state.", "In our tests on oxides, the gap in r²SCAN with a U missed measured ones by 0.5 eV on average, and was about as often too wide as too narrow.", "r²SCAN+U can choose the wrong magnetic order, or give one to a crystal that really has none."], "values": {"sites": {"Cr": {"Vzz_1e21_V_per_m2": -0.79, "asymmetry": 0.72, "isotope": "53Cr", "quadrupole_coupling_size_MHz": 2.87, "highest_NQR_line_MHz": 1.55}, "O": {"Vzz_1e21_V_per_m2": -8.34, "asymmetry": 0.32, "Vzz_axis": "at 82° to its shortest bond (to Cr)", "isotope": "17O", "quadrupole_coupling_size_MHz": 5.16, "highest_NQR_line_MHz": 1.52}, "F": {"Vzz_1e21_V_per_m2": -8.72, "asymmetry": 0.48}}}, "structure": {"cell": {"a": 5.02, "b": 4.498, "c": 5.529, "beta": 91.33}, "sites": [["Cr", "4e", 0.2259, 0.0157, 0.3535], ["O", "4e", 0.0826, 0.2238, 0.6172], ["F", "4e", 0.4199, 0.7439, 0.1125]], "relaxed_in": "r²SCAN+U (U = 1 eV on Cr)", "starting_structure": "a calculated one from the Materials Project"}, "ground_state": {"method": "r²SCAN+U", "program": "dft", "energy_above_hull_meV_per_atom": 69, "magnetic_order": "antiferromagnetic"}, "notes_on_the_results": {"notes": ["By Löwdin's projections, O's p orbital along the axis of Vzz holds 1.81 electrons, and the two across it 1.60 each on average. These counts move charge from anions to cations, so they compare only between sites with like neighbours, and to about 0.03 electron. In our tests such counts followed large changes of a gradient, but not always those of about 10%.", "The remaining notes are on the crystal's structure and ground state.", "Another structure of this formula, one from the Materials Project in space group Pmmn, lies 34 meV per atom below the crystal."]}, "run_times": {"this_property": ["r²SCAN+U single point with electric field gradients (12 atoms, 320 k-points, spin-polarised): 36 s on 16 vCPUs (Intel Xeon).", "r²SCAN+U single point (12 atoms, 320 k-points, spin-polarised): 65 s on 16 vCPUs (Intel Xeon).", "Together these used 27 vCPU-minutes."]}}